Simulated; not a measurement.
{"material": "amorphous Al₀.₉Si₀.₁O₀.₃₄N₀.₈ on GaN", "family": "amorphous insulators on GaN and silicon carbide", "design": {"channel": "GaN", "host": "Al", "guest": "Si", "share": 0.1, "nitrogen": 0.7}, "what": "one periodic stack of amorphous Al₀.₉Si₀.₁O₀.₃₄N₀.₈ and GaN(0001), with two interfaces", "formula": "Al63Ga120H18N181O26Si7", "method": "Quenched from the melt with the learned potential PET-MAD, and partly relaxed in r²SCAN with the channel's inner planes held. The barriers use this stack's line-up, HSE06 edges for the channel, and dielectric-dependent PBE0 edges for the vibrating glass. The channel is two mirrored halves, whose backs are capped with hydrogen and face each other across a gap.", "check_against_measurements": {"summary": "Barriers for holes were compared with 18 photoemission values from three groups, mostly of simple oxides on GaN. A change of insulator within one group's values was 0.63 eV off, against 1.03 eV for predicting no change, but among the metal oxides alone it was hardly better than predicting no change. Barriers for electrons failed the same check (1.6 eV off, no better than no change), and oxynitrides, the interface's own dipole and the other properties are unchecked.", "properties": {"barrier for holes": {"bar": "missed, with an error in a change of 0.63 eV, where 0.5 was allowed and predicting no change gives 1.03", "least_change_taken_as_resolved": "0.65 eV"}}, "failed": {"barrier for electrons": "an error in a change of 1.63 eV, against a bar of 0.50 and 1.60 for predicting no change"}}, "known_limit": "Against 12 measured cases on GaN and SiC, ten of this method's conduction edges were within about 0.8 eV, as often high as low. MgO's was about 3 eV too low, and that of an oxide of Al and Ti 1.5 eV too high. So a change in the barrier for electrons between insulators was no better than predicting none.", "caveats": ["By our own rule, a cell is partly crystallised if its cations' strongest Bragg peak is over half a perfect crystal's. Glassy ones have 0.15 to 0.4 of it, and some lie between.", "The hybrid's gaps of these glasses can miss those of real films by about 2 eV either way. Silica's is 9.9 eV against a measured 8.9 (Afanas'ev and Stesmans, 2000), and MgO's barriers on GaN are 2.3 eV for holes and 0.1 for electrons, against a measured 1.2 and 2.8 (Supardan and colleagues, 2019)."], "quench_ps": 13.8, "partly_crystallised": false, "strongest_bragg_peak_of_the_cations": 0.392, "barriers_ev": {"electrons": 2.551, "holes": -1.187}, "r2scan_gap_at_one_k_point_ev": 0.072, "largest_force_left_ev_angstrom": 0.099, "structure_from_learned_potential": {"lattice_angstrom": [[9.567, 5.524, 0.0], [-9.567, 5.524, 0.0], [0.0, 0.0, 48.308]], "sites_fractional": [["Ga", 0.9996, 0.5024, 0.5769], ["Ga", 0.1722, 0.8372, 0.5798], ["Ga", 0.0105, 0.0033, 0.5775], ["Ga", 0.1681, 0.3422, 0.5803], ["Ga", 0.3348, 0.6709, 0.5798], ["Ga", 0.343, 0.1744, 0.582], ["Ga", 0.4915, 0.5012, 0.5794], ["Ga", 0.6788, 0.8417, 0.5841], ["Ga", 0.5041, 0.9992, 0.5824], ["Ga", 0.6678, 0.3338, 0.5804], ["Ga", 0.8311, 0.6647, 0.5822], ["Ga", 0.8381, 0.1686, 0.5805], ["N", 0.1685, 0.6696, 0.5667], ["N", 0.3398, 0.0049, 0.5677], ["N", 0.176, 0.1772, 0.568], ["N", 0.3297, 0.5053, 0.5658], ["N", 0.5078, 0.8354, 0.5689], ["N", 0.5042, 0.3399, 0.5676], ["N", 0.6653, 0.6688, 0.5696], ["N", 0.8404, 0.003, 0.5673], ["N", 0.6689, 0.1668, 0.5683], ["N", 0.8311, 0.5006, 0.5669], ["N", 0.0002, 0.8305, 0.5673], ["N", 0.0002, 0.3352, 0.5664], ["Ga", 0.1675, 0.6675, 0.5262], ["Ga", 0.3348, 0.001, 0.5272], ["Ga", 0.169, 0.169, 0.527], ["Ga", 0.3325, 0.5007, 0.526], ["Ga", 0.5019, 0.8341, 0.5277], ["Ga", 0.5003, 0.3338, 0.5269], ["Ga", 0.6668, 0.6677, 0.5278], ["Ga", 0.8332, 0.9999, 0.5268], ["Ga", 0.6667, 0.1663, 0.5273], ["Ga", 0.8322, 0.5001, 0.5265], ["Ga", 0.9997, 0.8319, 0.5267], ["Ga", 0.9999, 0.3327, 0.5262], ["N", 0.0, 0.5, 0.5138], ["N", 0.1667, 0.8333, 0.5138], ["N", 0.0, 0.0, 0.5138], ["N", 0.1667, 0.3333, 0.5138], ["N", 0.3333, 0.6667, 0.5138], ["N", 0.3333, 0.1667, 0.5138], ["N", 0.5, 0.5, 0.5138], ["N", 0.6667, 0.8333, 0.5138], ["N", 0.5, 0.0, 0.5138], ["N", 0.6667, 0.3333, 0.5138], ["N", 0.8333, 0.6667, 0.5138], ["N", 0.8333, 0.1667, 0.5138], ["Ga", 0.0, 0.5, 0.4733], ["Ga", 0.1667, 0.8333, 0.4733], ["Ga", 0.0, 0.0, 0.4733], ["Ga", 0.1667, 0.3333, 0.4733], ["Ga", 0.3333, 0.6667, 0.4733], ["Ga", 0.3333, 0.1667, 0.4733], ["Ga", 0.5, 0.5, 0.4733], ["Ga", 0.6667, 0.8333, 0.4733], ["Ga", 0.5, 0.0, 0.4733], ["Ga", 0.6667, 0.3333, 0.4733], ["Ga", 0.8333, 0.6667, 0.4733], ["Ga", 0.8333, 0.1667, 0.4733], ["N", 0.1667, 0.6667, 0.46], ["N", 0.3333, 1.0, 0.46], ["N", 0.1667, 0.1667, 0.46], ["N", 0.3333, 0.5, 0.46], ["N", 0.5, 0.8333, 0.46], ["N", 0.5, 0.3333, 0.46], ["N", 0.6667, 0.6667, 0.46], ["N", 0.8333, 1.0, 0.46], ["N", 0.6667, 0.1667, 0.46], ["N", 0.8333, 0.5, 0.46], ["N", 0.0, 0.8333, 0.46], ["N", 1.0, 0.3333, 0.46], ["Ga", 0.1667, 0.6667, 0.4195], ["Ga", 0.3333, 1.0, 0.4195], ["Ga", 0.1667, 0.1667, 0.4195], ["Ga", 0.3333, 0.5, 0.4195], ["Ga", 0.5, 0.8333, 0.4195], ["Ga", 0.5, 0.3333, 0.4195], ["Ga", 0.6667, 0.6667, 0.4195], ["Ga", 0.8333, 1.0, 0.4195], ["Ga", 0.6667, 0.1667, 0.4195], ["Ga", 0.8333, 0.5, 0.4195], ["Ga", 0.0, 0.8333, 0.4195], ["Ga", 1.0, 0.3333, 0.4195], ["N", 0.0, 0.5, 0.4063], ["N", 0.1667, 0.8333, 0.4063], ["N", 0.0, 0.0, 0.4063], ["N", 0.1667, 0.3333, 0.4063], ["N", 0.3333, 0.6667, 0.4063], ["N", 0.3333, 0.1667, 0.4063], ["N", 0.5, 0.5, 0.4063], ["N", 0.6667, 0.8333, 0.4063], ["N", 0.5, 0.0, 0.4063], ["N", 0.6667, 0.3333, 0.4063], ["N", 0.8333, 0.6667, 0.4063], ["N", 0.8333, 0.1667, 0.4063], ["Ga", 0.0, 0.5, 0.3658], ["Ga", 0.1667, 0.8333, 0.3658], ["Ga", 0.0, 0.0, 0.3658], ["Ga", 0.1667, 0.3333, 0.3658], ["Ga", 0.3333, 0.6667, 0.3658], ["Ga", 0.3333, 0.1667, 0.3658], ["Ga", 0.5, 0.5, 0.3658], ["Ga", 0.6667, 0.8333, 0.3658], ["Ga", 0.5, 0.0, 0.3658], ["Ga", 0.6667, 0.3333, 0.3658], ["Ga", 0.8333, 0.6667, 0.3658], ["Ga", 0.8333, 0.1667, 0.3658], ["N", 0.1667, 0.6667, 0.3525], ["N", 0.3333, 1.0, 0.3525], ["N", 0.1667, 0.1667, 0.3525], ["N", 0.3333, 0.5, 0.3525], ["N", 0.5, 0.8333, 0.3525], ["N", 0.5, 0.3333, 0.3525], ["N", 0.6667, 0.6667, 0.3525], ["N", 0.8333, 1.0, 0.3525], ["N", 0.6667, 0.1667, 0.3525], ["N", 0.8333, 0.5, 0.3525], ["N", 0.0, 0.8333, 0.3525], ["N", 1.0, 0.3333, 0.3525], ["H", 0.3333, 1.0, 0.3314], ["H", 0.1667, 0.1667, 0.3314], ["H", 0.3333, 0.5, 0.3314], ["H", 0.5, 0.8333, 0.3314], ["H", 0.6667, 0.6667, 0.3314], ["H", 0.6667, 0.1667, 0.3314], ["H", 0.8333, 0.5, 0.3314], ["H", 0.0, 0.8333, 0.3314], ["H", 1.0, 0.3333, 0.3314], ["Ga", 0.0063, 0.5062, 0.0011], ["Ga", 0.1685, 0.8371, 0.0002], ["Ga", 0.0072, 0.0055, 0.9989], ["Ga", 0.1737, 0.3332, 0.003], ["Ga", 0.3372, 0.6683, 0.9988], ["Ga", 0.3391, 0.1694, 0.0017], ["Ga", 0.5083, 0.5052, 0.0015], ["Ga", 0.6736, 0.8412, 0.0002], ["Ga", 0.5041, 0.0034, 0.0031], ["Ga", 0.6773, 0.3401, 0.0027], ["Ga", 0.8365, 0.6698, 0.9962], ["Ga", 0.8422, 0.1723, 1.0], ["N", 0.1737, 0.6725, 0.0136], ["N", 0.337, 0.002, 0.0138], ["N", 0.1719, 0.1665, 0.0144], ["N", 0.3393, 0.5035, 0.0129], ["N", 0.5044, 0.8354, 0.013], ["N", 0.5053, 0.3359, 0.0143], ["N", 0.6743, 0.6748, 0.0122], ["N", 0.8405, 0.005, 0.0128], ["N", 0.6732, 0.1683, 0.0139], ["N", 0.8409, 0.5095, 0.0139], ["N", 0.0003, 0.8357, 0.0122], ["N", 0.007, 0.3378, 0.0137], ["Ga", 0.1677, 0.6676, 0.0539], ["Ga", 0.333, 0.9997, 0.0545], ["Ga", 0.1666, 0.1656, 0.0546], ["Ga", 0.3344, 0.5012, 0.054], ["Ga", 0.5004, 0.8327, 0.054], ["Ga", 0.5004, 0.3335, 0.0545], ["Ga", 0.6691, 0.6683, 0.0534], ["Ga", 0.8347, 0.0007, 0.0537], ["Ga", 0.6681, 0.1671, 0.0545], ["Ga", 0.8349, 0.5026, 0.0541], ["Ga", 0.9992, 0.833, 0.0531], ["Ga", 0.0003, 0.3339, 0.0542], ["N", 0.0, 0.5, 0.067], ["N", 0.1667, 0.8333, 0.067], ["N", 0.0, 0.0, 0.067], ["N", 0.1667, 0.3333, 0.067], ["N", 0.3333, 0.6667, 0.067], ["N", 0.3333, 0.1667, 0.067], ["N", 0.5, 0.5, 0.067], ["N", 0.6667, 0.8333, 0.067], ["N", 0.5, 0.0, 0.067], ["N", 0.6667, 0.3333, 0.067], ["N", 0.8333, 0.6667, 0.067], ["N", 0.8333, 0.1667, 0.067], ["Ga", 0.0, 0.5, 0.1075], ["Ga", 0.1667, 0.8333, 0.1075], ["Ga", 0.0, 0.0, 0.1075], ["Ga", 0.1667, 0.3333, 0.1075], ["Ga", 0.3333, 0.6667, 0.1075], ["Ga", 0.3333, 0.1667, 0.1075], ["Ga", 0.5, 0.5, 0.1075], ["Ga", 0.6667, 0.8333, 0.1075], ["Ga", 0.5, 0.0, 0.1075], ["Ga", 0.6667, 0.3333, 0.1075], ["Ga", 0.8333, 0.6667, 0.1075], ["Ga", 0.8333, 0.1667, 0.1075], ["N", 0.1667, 0.6667, 0.1208], ["N", 0.3333, 1.0, 0.1208], ["N", 0.1667, 0.1667, 0.1208], ["N", 0.3333, 0.5, 0.1208], ["N", 0.5, 0.8333, 0.1208], ["N", 0.5, 0.3333, 0.1208], ["N", 0.6667, 0.6667, 0.1208], ["N", 0.8333, 1.0, 0.1208], ["N", 0.6667, 0.1667, 0.1208], ["N", 0.8333, 0.5, 0.1208], ["N", 0.0, 0.8333, 0.1208], ["N", 1.0, 0.3333, 0.1208], ["Ga", 0.1667, 0.6667, 0.1613], ["Ga", 0.3333, 1.0, 0.1613], ["Ga", 0.1667, 0.1667, 0.1613], ["Ga", 0.3333, 0.5, 0.1613], ["Ga", 0.5, 0.8333, 0.1613], ["Ga", 0.5, 0.3333, 0.1613], ["Ga", 0.6667, 0.6667, 0.1613], ["Ga", 0.8333, 1.0, 0.1613], ["Ga", 0.6667, 0.1667, 0.1613], ["Ga", 0.8333, 0.5, 0.1613], ["Ga", 0.0, 0.8333, 0.1613], ["Ga", 1.0, 0.3333, 0.1613], ["N", 0.0, 0.5, 0.1745], ["N", 0.1667, 0.8333, 0.1745], ["N", 0.0, 0.0, 0.1745], ["N", 0.1667, 0.3333, 0.1745], ["N", 0.3333, 0.6667, 0.1745], ["N", 0.3333, 0.1667, 0.1745], ["N", 0.5, 0.5, 0.1745], ["N", 0.6667, 0.8333, 0.1745], ["N", 0.5, 0.0, 0.1745], ["N", 0.6667, 0.3333, 0.1745], ["N", 0.8333, 0.6667, 0.1745], ["N", 0.8333, 0.1667, 0.1745], ["Ga", 0.0, 0.5, 0.2151], ["Ga", 0.1667, 0.8333, 0.2151], ["Ga", 0.0, 0.0, 0.2151], ["Ga", 0.1667, 0.3333, 0.2151], ["Ga", 0.3333, 0.6667, 0.2151], ["Ga", 0.3333, 0.1667, 0.2151], ["Ga", 0.5, 0.5, 0.2151], ["Ga", 0.6667, 0.8333, 0.2151], ["Ga", 0.5, 0.0, 0.2151], ["Ga", 0.6667, 0.3333, 0.2151], ["Ga", 0.8333, 0.6667, 0.2151], ["Ga", 0.8333, 0.1667, 0.2151], ["N", 0.1667, 0.6667, 0.2283], ["N", 0.3333, 1.0, 0.2283], ["N", 0.1667, 0.1667, 0.2283], ["N", 0.3333, 0.5, 0.2283], ["N", 0.5, 0.8333, 0.2283], ["N", 0.5, 0.3333, 0.2283], ["N", 0.6667, 0.6667, 0.2283], ["N", 0.8333, 1.0, 0.2283], ["N", 0.6667, 0.1667, 0.2283], ["N", 0.8333, 0.5, 0.2283], ["N", 0.0, 0.8333, 0.2283], ["N", 1.0, 0.3333, 0.2283], ["H", 0.3333, 1.0, 0.2494], ["H", 0.1667, 0.1667, 0.2494], ["H", 0.3333, 0.5, 0.2494], ["H", 0.5, 0.8333, 0.2494], ["H", 0.6667, 0.6667, 0.2494], ["H", 0.6667, 0.1667, 0.2494], ["H", 0.8333, 0.5, 0.2494], ["H", 0.0, 0.8333, 0.2494], ["H", 1.0, 0.3333, 0.2494], ["Si", 0.6661, 0.1012, 0.8322], ["O", 0.5804, 0.7277, 0.8608], ["N", 0.9459, 0.2846, 0.8054], ["Al", 0.3932, 0.4728, 0.6896], ["Al", 0.0325, 0.4543, 0.7845], ["Al", 0.5083, 0.1517, 0.636], ["N", 0.5859, 0.5184, 0.6548], ["N", 0.4568, 0.5748, 0.9164], ["N", 0.9779, 0.0814, 0.6692], ["N", 0.2405, 0.0764, 0.8555], ["N", 0.1962, 0.6688, 0.912], ["O", 0.406, 0.4621, 0.6148], ["Al", 0.8787, 0.7736, 0.7951], ["Al", 0.8244, 0.2605, 0.7365], ["N", 0.34, 0.4024, 0.8683], ["Al", 0.4263, 0.5726, 0.8486], ["Al", 0.3801, 0.725, 0.6955], ["N", 0.8414, 0.666, 0.9548], ["Si", 0.4549, 0.3525, 0.7849], ["N", 0.0309, 0.5431, 0.7175], ["N", 0.8301, 0.6457, 0.6222], ["Al", 0.1614, 0.148, 0.6791], ["Al", 0.584, 0.2847, 0.836], ["N", 0.718, 0.0776, 0.8637], ["Al", 0.9135, 0.2029, 0.6814], ["Al", 0.1694, 0.6844, 0.9491], ["N", 0.5016, 0.8934, 0.7138], ["N", 0.648, 0.1884, 0.9134], ["N", 0.4918, 0.3864, 0.7126], ["Al", 0.5223, 0.3338, 0.9517], ["N", 0.1681, 0.4307, 0.7648], ["N", 0.2953, 0.2443, 0.7694], ["N", 0.9682, 0.7345, 0.7661], ["N", 0.3397, 0.172, 0.9607], ["O", 0.4024, 0.6198, 0.6672], ["Al", 0.0078, 0.6719, 0.6301], ["Al", 0.1165, 0.7954, 0.7933], ["N", 0.8811, 0.9388, 0.8573], ["N", 0.8501, 0.1824, 0.9594], ["O", 0.1404, 0.3862, 0.6189], ["O", 0.7232, 0.7309, 0.9082], ["N", 0.7108, 0.257, 0.8161], ["Al", 0.7214, 0.5905, 0.6893], ["Al", 0.3338, 0.8246, 0.6351], ["Al", 0.1167, 0.4417, 0.7262], ["N", 0.094, 0.4813, 0.8578], ["Si", 0.6867, 0.3469, 0.8999], ["Al", 0.1914, 0.6415, 0.8389], ["N", 0.1424, 0.2217, 0.8216], ["O", 0.1702, 0.1618, 0.7168], ["Si", 0.8645, 0.0733, 0.8737], ["Al", 0.3361, 0.7474, 0.7955], ["O", 0.6587, 0.3556, 0.8679], ["Al", 0.9268, 0.8035, 0.7322], ["N", 0.3585, 0.1711, 0.622], ["N", 0.7759, 0.6119, 0.7263], ["O", 0.5355, 0.4929, 0.964], ["N", 0.1717, 0.8477, 0.9601], ["O", 0.3257, 0.9877, 0.91], ["Al", 0.3079, 0.5167, 0.6371], ["Al", 0.7223, 0.8566, 0.8342], ["N", 0.8736, 0.4094, 0.7622], ["O", 0.3003, 0.8055, 0.6722], ["Al", 0.1923, 0.0064, 0.631], ["N", 0.5072, 0.988, 0.6234], ["Al", 0.9543, 0.5065, 0.6834], ["N", 0.5868, 0.3461, 0.7677], ["O", 0.6803, 0.2235, 0.7149], ["N", 0.4614, 0.7589, 0.7684], ["Al", 0.3171, 0.9647, 0.8376], ["Al", 0.3203, 0.8302, 0.8937], ["N", 0.4652, 0.3364, 0.8203], ["Al", 0.5053, 0.8471, 0.9473], ["N", 0.0382, 0.8755, 0.8147], ["N", 0.0154, 0.5078, 0.9613], ["Al", 0.6099, 0.4902, 0.7443], ["O", 0.0458, 0.0135, 0.6163], ["O", 0.5045, 0.0849, 0.8399], ["N", 0.1769, 0.8341, 0.6199], ["N", 0.5046, 0.862, 0.9088], ["N", 0.122, 0.407, 0.917], ["O", 0.6752, 0.8787, 0.9605], ["Al", 0.711, 0.7089, 0.6404], ["N", 0.7236, 0.0052, 0.8134], ["Al", 0.1626, 0.3098, 0.8911], ["Al", 0.6855, 0.1854, 0.9493], ["Al", 0.3038, 0.2616, 0.8408], ["O", 0.1599, 0.3007, 0.9636], ["Si", 0.9828, 0.3528, 0.631], ["Al", 0.1529, 0.8339, 0.6836], ["N", 0.7116, 0.7411, 0.8065], ["N", 0.7269, 0.0399, 0.6751], ["N", 0.4906, 0.5209, 0.7696], ["Al", 0.0595, 0.506, 0.8938], ["Al", 0.6778, 0.01, 0.6377], ["O", 0.9744, 0.1178, 0.7716], ["O", 0.0762, 0.8369, 0.7137], ["N", 0.2833, 0.3284, 0.6658], ["N", 0.2788, 0.8098, 0.8573], ["Al", 0.414, 0.3489, 0.6405], ["N", 0.7291, 0.8763, 0.6243], ["Al", 0.425, 0.4039, 0.9014], ["N", 0.7202, 0.1122, 0.7624], ["N", 0.8687, 0.9297, 0.7247], ["O", 0.9795, 0.4953, 0.6168], ["O", 0.5048, 0.0119, 0.9606], ["Al", 0.6072, 0.3076, 0.6942], ["O", 0.0295, 0.6747, 0.6656], ["O", 0.3232, 0.6717, 0.6194], ["Al", 0.9922, 0.1073, 0.7335], ["N", 0.9678, 0.2493, 0.7187], ["O", 0.6507, 0.3168, 0.62], ["Al", 0.8468, 0.0213, 0.9446], ["Al", 0.0244, 0.3458, 0.9491], ["Al", 0.2954, 0.5743, 0.9258], ["O", 0.3083, 0.8999, 0.8013], ["N", 0.2394, 0.218, 0.9132], ["Al", 0.7172, 0.4696, 0.6412], ["Al", 0.6456, 0.5966, 0.934], ["Al", 0.9221, 0.5742, 0.7425], ["Si", 0.1858, 0.1761, 0.9474], ["N", 0.6862, 0.34, 0.9635], ["Al", 0.5701, 0.7394, 0.8972], ["N", 0.3848, 0.6405, 0.819], ["Al", 0.9208, 0.0409, 0.633], ["Al", 0.586, 0.0579, 0.6934], ["Al", 0.7054, 0.2905, 0.7795], ["N", 0.0153, 0.2134, 0.8704], ["Si", 0.8364, 0.1217, 0.7887], ["N", 0.019, 0.0207, 0.9577], ["N", 0.978, 0.3725, 0.6646], ["Al", 0.3355, 0.0052, 0.9466], ["N", 0.8642, 0.1755, 0.6204], ["N", 0.317, 0.5482, 0.7163], ["Al", 0.8516, 0.5009, 0.9473], ["N", 0.7677, 0.4583, 0.6773], ["N", 0.1347, 0.6352, 0.8011], ["N", 0.5151, 0.1528, 0.6728], ["Al", 0.5379, 0.6742, 0.7927], ["N", 0.813, 0.0074, 0.9074], ["Al", 0.0636, 0.0205, 0.836], ["Al", 0.1489, 0.2627, 0.7839], ["Al", 0.3562, 0.5609, 0.7539], ["Al", 0.3335, 0.2543, 0.7333], ["Al", 0.6469, 0.0391, 0.898], ["Al", 0.205, 0.038, 0.8935], ["Al", 0.0459, 0.3124, 0.8385], ["Al", 0.0096, 0.8449, 0.9432], ["O", 0.1817, 0.9979, 0.6674], ["Al", 0.8768, 0.8707, 0.8933], ["O", 0.7697, 0.7634, 0.6752], ["N", 0.3402, 0.6902, 0.9596], ["N", 0.5848, 0.4102, 0.9166], ["N", 0.0374, 0.8977, 0.9072], ["Al", 0.8197, 0.9343, 0.6889], ["O", 0.8592, 0.4604, 0.9101], ["Al", 0.5721, 0.9228, 0.7485]]}, "structure_after_r2scan": {"lattice_angstrom": [[9.567, 5.524, 0.0], [-9.567, 5.524, 0.0], [0.0, 0.0, 48.308]], "sites_fractional": [["Ga", 0.9967, 0.4983, 0.5774], ["Ga", 0.1681, 0.8331, 0.5801], ["Ga", 0.0069, 0.0004, 0.5777], ["Ga", 0.1667, 0.34, 0.5812], ["Ga", 0.3314, 0.6667, 0.5805], ["Ga", 0.3391, 0.1708, 0.5822], ["Ga", 0.486, 0.4961, 0.5799], ["Ga", 0.6749, 0.838, 0.5839], ["Ga", 0.4994, 0.9947, 0.5825], ["Ga", 0.6647, 0.3296, 0.5804], ["Ga", 0.8272, 0.6604, 0.5822], ["Ga", 0.8348, 0.1647, 0.5805], ["N", 0.1654, 0.6661, 0.5668], ["N", 0.3358, 0.0012, 0.5677], ["N", 0.1727, 0.1744, 0.568], ["N", 0.3264, 0.5028, 0.5656], ["N", 0.5038, 0.8317, 0.5687], ["N", 0.5013, 0.3365, 0.5676], ["N", 0.6609, 0.6643, 0.5695], ["N", 0.8374, 0.9996, 0.567], ["N", 0.6653, 0.1628, 0.5681], ["N", 0.8284, 0.4968, 0.5668], ["N", 0.997, 0.8278, 0.5672], ["N", 0.9979, 0.332, 0.5665], ["Ga", 0.1672, 0.667, 0.5266], ["Ga", 0.3343, 0.0006, 0.5274], ["Ga", 0.1687, 0.169, 0.5273], ["Ga", 0.332, 0.5005, 0.5262], ["Ga", 0.5011, 0.8334, 0.5279], ["Ga", 0.5, 0.3335, 0.5272], ["Ga", 0.6659, 0.6669, 0.5281], ["Ga", 0.833, 0.9995, 0.5269], ["Ga", 0.6661, 0.1657, 0.5275], ["Ga", 0.8319, 0.4997, 0.5267], ["Ga", 0.9993, 0.8317, 0.5269], ["Ga", 0.9999, 0.3325, 0.5266], ["N", 0.0, 0.5, 0.5138], ["N", 0.1667, 0.8333, 0.5138], ["N", 0.0, 0.0, 0.5138], ["N", 0.1667, 0.3333, 0.5138], ["N", 0.3333, 0.6667, 0.5138], ["N", 0.3333, 0.1667, 0.5138], ["N", 0.5, 0.5, 0.5138], ["N", 0.6667, 0.8333, 0.5138], ["N", 0.5, 0.0, 0.5138], ["N", 0.6667, 0.3333, 0.5138], ["N", 0.8333, 0.6667, 0.5138], ["N", 0.8333, 0.1667, 0.5138], ["Ga", 0.0, 0.5, 0.4733], ["Ga", 0.1667, 0.8333, 0.4733], ["Ga", 0.0, 0.0, 0.4733], ["Ga", 0.1667, 0.3333, 0.4733], ["Ga", 0.3333, 0.6667, 0.4733], ["Ga", 0.3333, 0.1667, 0.4733], ["Ga", 0.5, 0.5, 0.4733], ["Ga", 0.6667, 0.8333, 0.4733], ["Ga", 0.5, 0.0, 0.4733], ["Ga", 0.6667, 0.3333, 0.4733], ["Ga", 0.8333, 0.6667, 0.4733], ["Ga", 0.8333, 0.1667, 0.4733], ["N", 0.1667, 0.6667, 0.46], ["N", 0.3333, 1.0, 0.46], ["N", 0.1667, 0.1667, 0.46], ["N", 0.3333, 0.5, 0.46], ["N", 0.5, 0.8333, 0.46], ["N", 0.5, 0.3333, 0.46], ["N", 0.6667, 0.6667, 0.46], ["N", 0.8333, 1.0, 0.46], ["N", 0.6667, 0.1667, 0.46], ["N", 0.8333, 0.5, 0.46], ["N", 0.0, 0.8333, 0.46], ["N", 1.0, 0.3333, 0.46], ["Ga", 0.1667, 0.6667, 0.4195], ["Ga", 0.3333, 1.0, 0.4195], ["Ga", 0.1667, 0.1667, 0.4195], ["Ga", 0.3333, 0.5, 0.4195], ["Ga", 0.5, 0.8333, 0.4195], ["Ga", 0.5, 0.3333, 0.4195], ["Ga", 0.6667, 0.6667, 0.4195], ["Ga", 0.8333, 1.0, 0.4195], ["Ga", 0.6667, 0.1667, 0.4195], ["Ga", 0.8333, 0.5, 0.4195], ["Ga", 0.0, 0.8333, 0.4195], ["Ga", 1.0, 0.3333, 0.4195], ["N", 0.0, 0.5, 0.4063], ["N", 0.1667, 0.8333, 0.4063], ["N", 0.0, 0.0, 0.4063], ["N", 0.1667, 0.3333, 0.4063], ["N", 0.3333, 0.6667, 0.4063], ["N", 0.3333, 0.1667, 0.4063], ["N", 0.5, 0.5, 0.4063], ["N", 0.6667, 0.8333, 0.4063], ["N", 0.5, 0.0, 0.4063], ["N", 0.6667, 0.3333, 0.4063], ["N", 0.8333, 0.6667, 0.4063], ["N", 0.8333, 0.1667, 0.4063], ["Ga", 0.0, 0.5, 0.3658], ["Ga", 0.1667, 0.8333, 0.3658], ["Ga", 0.0, 0.0, 0.3658], ["Ga", 0.1667, 0.3333, 0.3658], ["Ga", 0.3333, 0.6667, 0.3658], ["Ga", 0.3333, 0.1667, 0.3658], ["Ga", 0.5, 0.5, 0.3658], ["Ga", 0.6667, 0.8333, 0.3658], ["Ga", 0.5, 0.0, 0.3658], ["Ga", 0.6667, 0.3333, 0.3658], ["Ga", 0.8333, 0.6667, 0.3658], ["Ga", 0.8333, 0.1667, 0.3658], ["N", 0.1667, 0.6667, 0.3525], ["N", 0.3333, 1.0, 0.3525], ["N", 0.1667, 0.1667, 0.3525], ["N", 0.3333, 0.5, 0.3525], ["N", 0.5, 0.8333, 0.3525], ["N", 0.5, 0.3333, 0.3525], ["N", 0.6667, 0.6667, 0.3525], ["N", 0.8333, 1.0, 0.3525], ["N", 0.6667, 0.1667, 0.3525], ["N", 0.8333, 0.5, 0.3525], ["N", 0.0, 0.8333, 0.3525], ["N", 1.0, 0.3333, 0.3525], ["H", 0.3333, 1.0, 0.3314], ["H", 0.1667, 0.1667, 0.3314], ["H", 0.3333, 0.5, 0.3314], ["H", 0.5, 0.8333, 0.3314], ["H", 0.6667, 0.6667, 0.3314], ["H", 0.6667, 0.1667, 0.3314], ["H", 0.8333, 0.5, 0.3314], ["H", 0.0, 0.8333, 0.3314], ["H", 1.0, 0.3333, 0.3314], ["Ga", 0.0014, 0.5027, 0.0007], ["Ga", 0.1639, 0.8338, 0.9998], ["Ga", 0.0027, 0.0023, 0.9986], ["Ga", 0.1697, 0.33, 0.0026], ["Ga", 0.3323, 0.6652, 0.9986], ["Ga", 0.3343, 0.1659, 0.0014], ["Ga", 0.5044, 0.502, 0.0013], ["Ga", 0.6688, 0.8383, 0.0], ["Ga", 0.4995, 0.9999, 0.0026], ["Ga", 0.6728, 0.3369, 0.0024], ["Ga", 0.8323, 0.6664, 0.9959], ["Ga", 0.838, 0.1692, 0.9995], ["N", 0.169, 0.6693, 0.0136], ["N", 0.3332, 0.9991, 0.0138], ["N", 0.168, 0.1638, 0.0144], ["N", 0.3355, 0.5005, 0.0129], ["N", 0.5002, 0.8328, 0.0131], ["N", 0.5011, 0.3328, 0.0143], ["N", 0.6703, 0.672, 0.0122], ["N", 0.8366, 0.0023, 0.0128], ["N", 0.6692, 0.165, 0.0138], ["N", 0.8366, 0.5062, 0.014], ["N", 0.9967, 0.8332, 0.0123], ["N", 0.0035, 0.3348, 0.0135], ["Ga", 0.1671, 0.6672, 0.0536], ["Ga", 0.3325, 0.9994, 0.0543], ["Ga", 0.1662, 0.1653, 0.0544], ["Ga", 0.3338, 0.5007, 0.0538], ["Ga", 0.4998, 0.8325, 0.0538], ["Ga", 0.4998, 0.333, 0.0543], ["Ga", 0.6686, 0.6679, 0.0532], ["Ga", 0.8342, 0.0004, 0.0535], ["Ga", 0.6675, 0.1665, 0.0542], ["Ga", 0.8344, 0.5023, 0.0539], ["Ga", 0.9986, 0.8327, 0.0529], ["Ga", 0.9999, 0.3337, 0.054], ["N", 0.0, 0.5, 0.067], ["N", 0.1667, 0.8333, 0.067], ["N", 0.0, 0.0, 0.067], ["N", 0.1667, 0.3333, 0.067], ["N", 0.3333, 0.6667, 0.067], ["N", 0.3333, 0.1667, 0.067], ["N", 0.5, 0.5, 0.067], ["N", 0.6667, 0.8333, 0.067], ["N", 0.5, 0.0, 0.067], ["N", 0.6667, 0.3333, 0.067], ["N", 0.8333, 0.6667, 0.067], ["N", 0.8333, 0.1667, 0.067], ["Ga", 0.0, 0.5, 0.1075], ["Ga", 0.1667, 0.8333, 0.1075], ["Ga", 0.0, 0.0, 0.1075], ["Ga", 0.1667, 0.3333, 0.1075], ["Ga", 0.3333, 0.6667, 0.1075], ["Ga", 0.3333, 0.1667, 0.1075], ["Ga", 0.5, 0.5, 0.1075], ["Ga", 0.6667, 0.8333, 0.1075], ["Ga", 0.5, 0.0, 0.1075], ["Ga", 0.6667, 0.3333, 0.1075], ["Ga", 0.8333, 0.6667, 0.1075], ["Ga", 0.8333, 0.1667, 0.1075], ["N", 0.1667, 0.6667, 0.1208], ["N", 0.3333, 1.0, 0.1208], ["N", 0.1667, 0.1667, 0.1208], ["N", 0.3333, 0.5, 0.1208], ["N", 0.5, 0.8333, 0.1208], ["N", 0.5, 0.3333, 0.1208], ["N", 0.6667, 0.6667, 0.1208], ["N", 0.8333, 1.0, 0.1208], ["N", 0.6667, 0.1667, 0.1208], ["N", 0.8333, 0.5, 0.1208], ["N", 0.0, 0.8333, 0.1208], ["N", 1.0, 0.3333, 0.1208], ["Ga", 0.1667, 0.6667, 0.1613], ["Ga", 0.3333, 1.0, 0.1613], ["Ga", 0.1667, 0.1667, 0.1613], ["Ga", 0.3333, 0.5, 0.1613], ["Ga", 0.5, 0.8333, 0.1613], ["Ga", 0.5, 0.3333, 0.1613], ["Ga", 0.6667, 0.6667, 0.1613], ["Ga", 0.8333, 1.0, 0.1613], ["Ga", 0.6667, 0.1667, 0.1613], ["Ga", 0.8333, 0.5, 0.1613], ["Ga", 0.0, 0.8333, 0.1613], ["Ga", 1.0, 0.3333, 0.1613], ["N", 0.0, 0.5, 0.1745], ["N", 0.1667, 0.8333, 0.1745], ["N", 0.0, 0.0, 0.1745], ["N", 0.1667, 0.3333, 0.1745], ["N", 0.3333, 0.6667, 0.1745], ["N", 0.3333, 0.1667, 0.1745], ["N", 0.5, 0.5, 0.1745], ["N", 0.6667, 0.8333, 0.1745], ["N", 0.5, 0.0, 0.1745], ["N", 0.6667, 0.3333, 0.1745], ["N", 0.8333, 0.6667, 0.1745], ["N", 0.8333, 0.1667, 0.1745], ["Ga", 0.0, 0.5, 0.2151], ["Ga", 0.1667, 0.8333, 0.2151], ["Ga", 0.0, 0.0, 0.2151], ["Ga", 0.1667, 0.3333, 0.2151], ["Ga", 0.3333, 0.6667, 0.2151], ["Ga", 0.3333, 0.1667, 0.2151], ["Ga", 0.5, 0.5, 0.2151], ["Ga", 0.6667, 0.8333, 0.2151], ["Ga", 0.5, 0.0, 0.2151], ["Ga", 0.6667, 0.3333, 0.2151], ["Ga", 0.8333, 0.6667, 0.2151], ["Ga", 0.8333, 0.1667, 0.2151], ["N", 0.1667, 0.6667, 0.2283], ["N", 0.3333, 1.0, 0.2283], ["N", 0.1667, 0.1667, 0.2283], ["N", 0.3333, 0.5, 0.2283], ["N", 0.5, 0.8333, 0.2283], ["N", 0.5, 0.3333, 0.2283], ["N", 0.6667, 0.6667, 0.2283], ["N", 0.8333, 1.0, 0.2283], ["N", 0.6667, 0.1667, 0.2283], ["N", 0.8333, 0.5, 0.2283], ["N", 0.0, 0.8333, 0.2283], ["N", 1.0, 0.3333, 0.2283], ["H", 0.3333, 1.0, 0.2494], ["H", 0.1667, 0.1667, 0.2494], ["H", 0.3333, 0.5, 0.2494], ["H", 0.5, 0.8333, 0.2494], ["H", 0.6667, 0.6667, 0.2494], ["H", 0.6667, 0.1667, 0.2494], ["H", 0.8333, 0.5, 0.2494], ["H", 0.0, 0.8333, 0.2494], ["H", 1.0, 0.3333, 0.2494], ["Si", 0.6482, 0.0926, 0.832], ["O", 0.5633, 0.7138, 0.8606], ["N", 0.9385, 0.2711, 0.8046], ["Al", 0.369, 0.4578, 0.6913], ["Al", 0.0138, 0.4406, 0.785], ["Al", 0.5007, 0.1434, 0.6361], ["N", 0.5771, 0.5088, 0.6519], ["N", 0.4464, 0.5654, 0.9165], ["N", 0.9655, 0.0721, 0.6693], ["N", 0.2255, 0.0631, 0.8554], ["N", 0.1862, 0.6593, 0.9121], ["O", 0.3864, 0.444, 0.6137], ["Al", 0.8608, 0.7611, 0.7953], ["Al", 0.8065, 0.2462, 0.7371], ["N", 0.3258, 0.3905, 0.8683], ["Al", 0.4127, 0.5575, 0.8473], ["Al", 0.3652, 0.7135, 0.6963], ["N", 0.8349, 0.6606, 0.9551], ["Si", 0.435, 0.3414, 0.7848], ["N", 0.0161, 0.5351, 0.7178], ["N", 0.8238, 0.6391, 0.6217], ["Al", 0.1488, 0.1385, 0.6795], ["Al", 0.5644, 0.2715, 0.8357], ["N", 0.703, 0.0688, 0.8637], ["Al", 0.8992, 0.1927, 0.6822], ["Al", 0.1606, 0.6778, 0.9488], ["N", 0.487, 0.8827, 0.7139], ["N", 0.632, 0.1783, 0.9138], ["N", 0.4729, 0.3759, 0.712], ["Al", 0.5134, 0.3264, 0.9515], ["N", 0.1504, 0.42, 0.7649], ["N", 0.273, 0.2338, 0.7703], ["N", 0.9491, 0.7208, 0.7663], ["N", 0.331, 0.1653, 0.9606], ["O", 0.3892, 0.6075, 0.6679], ["Al", 0.9997, 0.6645, 0.6305], ["Al", 0.0969, 0.7805, 0.7938], ["N", 0.8654, 0.9284, 0.8573], ["N", 0.8426, 0.177, 0.959], ["O", 0.129, 0.3785, 0.619], ["O", 0.7106, 0.7205, 0.9078], ["N", 0.6881, 0.2457, 0.8158], ["Al", 0.7048, 0.5787, 0.6893], ["Al", 0.3249, 0.8144, 0.6358], ["Al", 0.0978, 0.4312, 0.7273], ["N", 0.0876, 0.4699, 0.8574], ["Si", 0.6721, 0.3367, 0.8997], ["Al", 0.1836, 0.6291, 0.8383], ["N", 0.1256, 0.2047, 0.8225], ["O", 0.1576, 0.1529, 0.7167], ["Si", 0.8487, 0.0629, 0.8734], ["Al", 0.3174, 0.7356, 0.7949], ["O", 0.6376, 0.3414, 0.8681], ["Al", 0.9103, 0.7912, 0.7325], ["N", 0.3517, 0.1631, 0.6218], ["N", 0.7581, 0.5994, 0.7261], ["O", 0.527, 0.4856, 0.9641], ["N", 0.164, 0.8419, 0.9599], ["O", 0.3123, 0.9774, 0.9099], ["Al", 0.2954, 0.5014, 0.6382], ["Al", 0.7064, 0.8469, 0.8338], ["N", 0.8539, 0.395, 0.7623], ["O", 0.2862, 0.7933, 0.6723], ["Al", 0.185, 0.9995, 0.6315], ["N", 0.4989, 0.9794, 0.6231], ["Al", 0.9389, 0.496, 0.6841], ["N", 0.5614, 0.3289, 0.7664], ["O", 0.6667, 0.2117, 0.7143], ["N", 0.443, 0.7469, 0.7682], ["Al", 0.3007, 0.9507, 0.8376], ["Al", 0.3076, 0.8202, 0.8932], ["N", 0.4494, 0.3301, 0.8204], ["Al", 0.4963, 0.84, 0.947], ["N", 0.0192, 0.8618, 0.8149], ["N", 0.0066, 0.5018, 0.9611], ["Al", 0.5916, 0.4794, 0.7442], ["O", 0.0394, 0.0085, 0.6162], ["O", 0.4855, 0.0709, 0.8412], ["N", 0.1697, 0.827, 0.6199], ["N", 0.4911, 0.8522, 0.9088], ["N", 0.1134, 0.3994, 0.9168], ["O", 0.6664, 0.8738, 0.9607], ["Al", 0.7012, 0.699, 0.64], ["N", 0.7055, 0.9947, 0.8135], ["Al", 0.1505, 0.3008, 0.8903], ["Al", 0.6778, 0.1802, 0.9491], ["Al", 0.2875, 0.2476, 0.8407], ["O", 0.1524, 0.2943, 0.9635], ["Si", 0.9722, 0.344, 0.6314], ["Al", 0.139, 0.8224, 0.6842], ["N", 0.694, 0.7295, 0.8064], ["N", 0.7142, 0.0291, 0.675], ["N", 0.474, 0.5108, 0.7693], ["Al", 0.0537, 0.4982, 0.8927], ["Al", 0.6689, 0.0016, 0.6379], ["O", 0.9547, 0.1003, 0.7716], ["O", 0.0595, 0.8278, 0.7135], ["N", 0.2695, 0.3214, 0.6647], ["N", 0.261, 0.7954, 0.8574], ["Al", 0.4061, 0.3416, 0.6406], ["N", 0.7221, 0.8691, 0.6236], ["Al", 0.4111, 0.3925, 0.901], ["N", 0.7023, 0.0987, 0.7624], ["N", 0.8528, 0.9176, 0.7247], ["O", 0.9718, 0.4882, 0.6168], ["O", 0.4959, 0.0051, 0.9609], ["Al", 0.5921, 0.2961, 0.6944], ["O", 0.0167, 0.6644, 0.6657], ["O", 0.3164, 0.6624, 0.6196], ["Al", 0.9765, 0.0948, 0.7341], ["N", 0.952, 0.2376, 0.7191], ["O", 0.6451, 0.3079, 0.6195], ["Al", 0.8372, 0.0143, 0.944], ["Al", 0.016, 0.3404, 0.9485], ["Al", 0.2853, 0.566, 0.9255], ["O", 0.2899, 0.887, 0.8013], ["N", 0.2283, 0.2088, 0.913], ["Al", 0.7092, 0.4609, 0.6409], ["Al", 0.6274, 0.5858, 0.9328], ["Al", 0.903, 0.5598, 0.7431], ["Si", 0.1769, 0.1696, 0.947], ["N", 0.6782, 0.3342, 0.9635], ["Al", 0.5575, 0.7303, 0.8966], ["N", 0.3663, 0.6283, 0.8189], ["Al", 0.9121, 0.033, 0.6333], ["Al", 0.5726, 0.0463, 0.6936], ["Al", 0.6841, 0.279, 0.7797], ["N", 0.9977, 0.2049, 0.8713], ["Si", 0.8204, 0.1112, 0.7889], ["N", 0.0109, 0.0149, 0.9577], ["N", 0.9635, 0.3622, 0.6649], ["Al", 0.327, 0.9989, 0.946], ["N", 0.8558, 0.1672, 0.6201], ["N", 0.2975, 0.5373, 0.7166], ["Al", 0.8422, 0.4953, 0.9467], ["N", 0.7528, 0.4476, 0.6772], ["N", 0.1178, 0.6229, 0.8011], ["N", 0.5021, 0.142, 0.6726], ["Al", 0.521, 0.6647, 0.7924], ["N", 0.7965, 0.9959, 0.9073], ["Al", 0.0484, 0.0088, 0.8357], ["Al", 0.1238, 0.2507, 0.7851], ["Al", 0.3367, 0.5485, 0.7544], ["Al", 0.3186, 0.2431, 0.7347], ["Al", 0.6325, 0.0297, 0.8977], ["Al", 0.191, 0.0262, 0.8929], ["Al", 0.031, 0.2979, 0.8382], ["Al", 0.9998, 0.8376, 0.9429], ["O", 0.1703, 0.9889, 0.6675], ["Al", 0.8634, 0.8609, 0.8928], ["O", 0.7534, 0.7515, 0.6748], ["N", 0.3319, 0.6841, 0.9596], ["N", 0.572, 0.4018, 0.9166], ["N", 0.0239, 0.8877, 0.9071], ["Al", 0.8059, 0.9227, 0.6891], ["O", 0.8432, 0.4501, 0.9102], ["Al", 0.5555, 0.9129, 0.749]]}, "definitions": "The barrier for holes is the channel's valence edge less the insulator's, and that for electrons is the insulator's conduction edge less the channel's. By our own rule, the glass's valence edge passes over one filled level for every 20 anions, which in oxides usually puts it 0.2 to 0.7 eV under the highest, and with nitrogen can put it further. Its conduction edge passes over up to as many empty levels that are spread over fewer than ten atoms.", "run_times": ["r²SCAN and HSE06 on the channel's crystal (4 atoms): 11 s on 16 vCPUs (Intel Xeon).", "melt, quench and vibrations of the glass with PET-MAD, 6 runs (131 atoms): 1,209 to 3,843 s each on 4 vCPUs (AMD EPYC, Intel Xeon).", "r²SCAN relaxation of the glass in the DFT code, 6 runs (131 atoms): 107 to 351 s each on 16 vCPUs (AMD EPYC, Intel Xeon).", "levels of the glass in the DFT code, once with HSE06 and twice with dielectric-dependent PBE0, 6 runs (131 atoms): 126 to 212 s each on 16 vCPUs (AMD EPYC, Intel Xeon).", "melt and quench of the insulator on the channel with PET-MAD, 10 runs (325 atoms): 1,555 to 1,961 s each on 16 vCPUs (AMD EPYC).", "r²SCAN relaxation of the stack in the DFT code, 10 runs (415 atoms): 449 to 1,311 s each on 16 vCPUs (Intel Xeon)."]}